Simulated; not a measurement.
{"formula": "Ni3Pt", "space_group": "P4/mmm", "property": "band gap", "method": {"name": "HSE06, without phonons or spin–orbit coupling", "program": "dft", "known_error": "In our tests HSE06 closed several narrow gaps, of up to 0.3 eV, and an optical one of 0.75 eV. A zero can also be false where the real crystal has a lower symmetry."}, "notes": ["The remaining notes are on the crystal's structure and ground state.", "r²SCAN can give a metal moments that are too large, or that the real one lacks, and can choose the wrong order."], "values": {"band_gap_eV": 0.0}, "structure": {"cell": {"a": 2.628, "c": 6.896}, "sites": [["Ni", "1a", 0, 0, 0], ["Ni", "2h", 0.5, 0.5, 0.2318], ["Pt", "1b", 0, 0, 0.5]], "relaxed_in": "r²SCAN", "starting_structure": "a calculated one from the Alexandria database"}, "ground_state": {"method": "r²SCAN", "program": "dft", "energy_above_hull_meV_per_atom": 69, "band_gap_eV": 0.0, "band_gap_with_spin_orbit_eV": 0.0, "magnetic_order": "ferromagnetic"}, "notes_on_the_results": {"notes": ["Neither spin has a gap at the Fermi level in HSE06.", "The remaining notes are on the crystal's structure and ground state.", "The crystal lies 69 meV per atom above another structure of this formula, one from the Materials Project in space group Pm-3m."]}, "run_times": {"this_property": ["HSE06 single point with band energies (4 atoms, 288 k-points, bands at 7 k-points, spin-polarised): 2.0 min on 16 vCPUs (Intel Xeon).", "HSE06 single point, with its SCF unconverged, 2 runs (4 atoms, 288 k-points, spin-polarised): 26 to 56 s each on 16 vCPUs (AMD EPYC).", "Together these used 54 vCPU-minutes."]}}